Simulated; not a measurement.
{"formula": "LaAlO3", "space_group": "Pm-3m", "property": "core-level shift in X-ray photoemission", "of": {"line": "La 3d", "reference": "fcc lanthanum, in space group 225"}, "method": {"name": "r²SCAN without spin–orbit coupling, with a core electron taken out of one atom in a supercell of 80 atoms, and the valence electrons relaxed (ΔSCF). Our own script subtracts the reference crystal's result", "program": "VASP 6.6.1, with our DFT code and pydefect 0.10.1 for a charged supercell's images", "known_error": "We have set no line of La against a measurement, and it may miss by more than other elements' did. In our tests on 16 lines of oxides with a gap, 11 shifts were 0.4 to 1.5 eV above the measured ones, by 1.1 on average, and the others, which were Ti's and those of the narrow-gap Bi₂O₂Se, were up to 0.8 below them."}, "notes": ["The hole leaves the supercell charged. The screening part includes a correction of +0.49 eV for its periodic images, with the electrons' permittivity of 4.5 that our DFT code gives in r²SCAN.", "Counted from the valence band's top, as the known error's measurements of such crystals are too, a shift tells as much of that top as of the atom's charge. Counted from the Fermi level, as most spectra are, the line would lie higher by up to that top's real distance from the conduction band. The top is r²SCAN's, whose error differs between kinds of state, so a small shift between two crystals with unlike tops may be the functional's.", "A real line of La is often split, since a hole can change the filling of the f shell or couple to it, and this gives only one energy for it. The shell needn't screen the hole here as it does in the reference, which can itself shift the line by 1 eV or more. In our tests, a second code's shift was 0.7 eV lower than VASP's for La in LaN, and 1.2 for Ce in CeO₂.", "A positive shift is a higher binding energy than the reference's. The initial-state part is from the level's depth in the ground state, and the screening part is positive where the hole is screened less well than in the reference. Satellites, vibrations and surfaces are left out.", "The level's depth is from the crystal's own cell, and the screening part from two runs of the supercell with the same settings, with the hole and without. There the hole's atom is a species of its own, and the others may have softer PAW files.", "The reference was calculated at its structure as relaxed in r²SCAN.", "The remaining notes are on the crystal's structure and ground state.", "A measured crystal that otherwise matches it is reported with a distortion to a lower symmetry, which the calculated one lacks.", "The gap in r²SCAN is typically 20 to 30% too narrow, by our tests."], "values": {"binding_energy_shift_eV": 0.76, "initial_state_part_eV": -2.83, "screening_part_eV": 3.59, "counted_from": "the valence band's top", "reference_counted_from": "the Fermi level"}, "structure": {"cell": {"a": 3.787}, "sites": [["La", "1a", 0, 0, 0], ["Al", "1b", 0.5, 0.5, 0.5], ["O", "3c", 0, 0.5, 0.5]], "relaxed_in": "r²SCAN", "starting_structure": "a calculated one from the Materials Project"}, "ground_state": {"method": "r²SCAN", "program": "our DFT code", "energy_above_hull_meV_per_atom": 0, "magnetic_order": "none"}, "notes_on_the_results": {"notes": ["Only the shift is given, since we have no measured line of the reference to set a scale."]}, "run_times": {"this_property": ["Our DFT code, r²SCAN DFPT permittivity and Born charges with their ground state (5 atoms, 256 k-points, 256-point k-mesh for the density and further k-points of its own for the field's response): 4 s on 4 vCPUs (AMD EPYC).", "pydefect, image-charge correction: 2 s on 4 vCPUs (Intel Xeon).", "Its runs, timed or not, include those on its reference."]}}